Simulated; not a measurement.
{"formula": "TiW4Si10", "space_group": "I4/mmm", "property": "Bader charges", "method": {"name": "r²SCAN, with Bader's analysis of the density", "program": "our DFT code", "known_error": "In our tests on over 100 crystals, our DFT code's and VASP's mean charges of an element differed by 0.01 e in the median, and by about 0.3 e at most, in perchlorates, where our DFT code's match a calculation with all the electrons."}, "notes": ["Sites are numbered by element in the order of the structure's list, and are given only where an element's atoms differ by 0.05 e or more.", "A Bader charge is not an oxidation state: in a salt it's usually smaller, and in an alloy it also counts how the atoms share the space.", "Our own script averages the atoms' charges, and gives any maximum of the density on a bond between two like atoms of a non-metal or metalloid to those atoms.", "Electrons between the atoms, as in an electride, count as an atom's unless the density has a maximum there.", "The values leave out spin–orbit coupling."], "structure": {"cell": {"a": 3.204, "c": 39.471}, "sites": [["Ti", "2a", 0, 0, 0], ["W", "4e", 0, 0, 0.2005], ["W", "4e", 0, 0, 0.3985], ["Si", "4e", 0, 0, 0.0675], ["Si", "4e", 0, 0, 0.1338], ["Si", "4e", 0, 0, 0.2668], ["Si", "4e", 0, 0, 0.3324], ["Si", "4e", 0, 0, 0.4654]], "relaxed_in": "r²SCAN", "starting_structure": "a calculated one, made by putting other elements into a structure from the Materials Project or the Crystallography Open Database and relaxing it with the learned potential PET-OMat"}, "values": {"mean_charges_e": {"Ti": 1.24, "W": 0.13, "Si": -0.17}, "charges_of_unlike_sites_e": {"Si1": -0.15, "Si2": -0.08, "Si3": -0.06, "Si4": -0.05, "Si5": -0.53}, "mean_basin_volumes_Å3": {"Ti": 9.6, "W": 15.2, "Si": 13.2}}, "ground_state": {"method": "r²SCAN", "program": "our DFT code", "energy_above_hull_meV_per_atom": 30, "magnetic_order": "none"}, "run_times": {"this_property": ["Our DFT code, r²SCAN single point with Bader charges (15 atoms, 484 k-points): 61 s on 4 vCPUs (AMD EPYC)."]}}